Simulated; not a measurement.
{"formula": "Na2(NH3)3BC3N3", "space_group": "Cmc2_1", "property": "large polarons", "method": {"name": "r²SCAN+rVV10, by Fröhlich's model and Feynman's solution of it, from the band masses, the Born charges and the vibrations at Γ, with the response to a field in r²SCAN", "program": "dft", "known_error": "In our tests on six simple semiconductors and halides, the electrons' coupling lay within 20% of the value that follows from measurements in five (listed by Devreese, arXiv:cond-mat/0004497) and was half of it in CuCl (whose measured phonon we took from memory), and holes, edges of d or f bands and compounds of Pb, Bi or Po weren't tested."}, "notes": ["Masses are in electron masses, at the polar phonons' energy from each band edge, and α is the Fröhlich coupling. The model leaves out short-range forces, which can trap a carrier whatever its α.", "The remaining notes are on the crystal's structure and ground state.", "The gap in r²SCAN+rVV10 is typically 20 to 30% too narrow, by our tests."], "caution": "Some of these results are doubtful; see the notes after them.", "values": {"electron_frohlich_coupling": null, "electron_polaron_binding_meV": null, "electron_polaron_mass_m_e": null, "hole_frohlich_coupling": null, "hole_polaron_binding_meV": null, "hole_polaron_mass_m_e": null, "mean_longitudinal_polar_phonon_meV": null}, "structure": {"cell": {"a": 7.863, "b": 10.366, "c": 11.376}, "sites": [["Na", "4a", 0, 0.0269, 0], ["Na", "4a", 0, 0.141, 0.2399], ["B", "4a", 0, 0.2832, 0.8386], ["C", "4a", 0, 0.1703, 0.756], ["C", "8b", 0.1623, 0.3484, 0.8742], ["N", "4a", 0, 0.085, 0.6882], ["N", "4a", 0, 0.373, 0.2126], ["N", "8b", 0.2127, 0.0979, 0.4028], ["N", "8b", 0.2577, 0.1444, 0.0835], ["H", "4a", 0, 0.3773, 0.1233], ["H", "8b", 0.1036, 0.4233, 0.2402], ["H", "8b", 0.163, 0.3612, 0.6543], ["H", "8b", 0.1942, 0.4195, 0.5242], ["H", "8b", 0.2193, 0.267, 0.5482]], "relaxed_in": "r²SCAN+rVV10", "starting_structure": "a calculated one from the Materials Cloud three-dimensional crystals database, as copied in the data set Massive Atomic Diversity"}, "ground_state": {"method": "r²SCAN+rVV10", "program": "dft", "energy_above_hull_meV_per_atom": 179, "magnetic_order": "none"}, "notes_on_the_results": {"notes": ["A vibration at Γ is too near zero to tell whether the crystal would distort. It lies at 34i cm⁻¹, and its kinetic energy is 69% N and 30% H.", "ε∞ is 2.54. What follows is for the undistorted crystal, and leaves out any vibration that stays imaginary with the long wave's own field. By the others, 1/ε∞ − 1/ε₀, as a mean over directions, is 0.171. The longitudinal polar modes that screen most lie between 17 and 70 meV. One mean stands for them only roughly. Of all this, only ε∞ counts as a value.", "Electrons, at Γ: the conductivity mass is 0.33, and α uses ⟨√m⟩² = 1.7. Summed over the polar modes, α is 4.46, and with a mean phonon of 39 meV the length √(ħ/2mω) is 7.7 Å. The polaron is bound by 185 meV, and its mass is 0.52. With the band's anisotropy, the coupling is taken to add to the polaron's mass as α = 2.36 would in a round band. None of these numbers for the electrons counts as a value, since the crystal may distort, and since in some directions their band turns back short of the energy at which its mass is fitted, which can make the conductivity mass several times too light.", "Holes, at Γ: the conductivity mass is 2.7, and α uses ⟨√m⟩² = 3.3. Summed over the polar modes, α is 6.25, and with a mean phonon of 39 meV the length √(ħ/2mω) is 5.4 Å. The polaron is bound by 276 meV, and its mass is 99. With the band's anisotropy, the coupling is taken to add to the polaron's mass as α = 8.21 would in a round band. By direction and band, the masses run from about 1.2 to 11 or more, so one mass stands for them only roughly. The polaron's binding and mass are unsure, since so strongly coupled a carrier may well trap itself and hop, which a large polaron's model doesn't describe. None of these numbers for the holes counts as a value, since the crystal may distort."]}, "run_times": {"this_property": ["r²SCAN+rVV10 finite-difference Γ-point phonons with their ground state (42 atoms, 32 k-points): 3.9 min on 16 vCPUs (AMD EPYC).", "r²SCAN DFPT permittivity and Born charges with their ground state (42 atoms, 32 k-points, further k-points of its own for the field's response): 16 s on 16 vCPUs (AMD EPYC).", "r²SCAN+rVV10 single point with band energies (42 atoms, 18 k-points, bands at 56 k-points): 11 s on 16 vCPUs (AMD EPYC).", "Together these used 70 vCPU-minutes."]}}